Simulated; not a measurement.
{"molecule": "Nb(NtBu)(OH)", "what": "The cross section and rate for the ionisation of (tert-butylimido)(hydroxo)niobium by electrons, with its polarisability, in the gas", "formula": "C4H10NNbO", "ligands": {"NtBu": "tert-butylimido", "OH": "hydroxo"}, "about": "Each species is calculated as one molecule in vacuum, in its lowest form found. Molecules are chosen to fill series, and some have never been made.", "series": ["The ions of M(NtBu)(OH), in the gas", "The ions of Nb(NtBu)X, in the gas", "The ions of Nb(NtBu)(OH)ₙ, in the gas"], "method": {"structure": "The lowest form found of the neutral, a triplet, from starts that the learned potential OrbMol-v2 proposed. It was relaxed in ωB97X-D3(BJ), in PySCF.", "cross_section": "The binary-encounter-Bethe (BEB) model of Kim and Rudd (Phys. Rev. A 50, 3954), a formula with no fitted constant, on the binding and kinetic energies of Hartree–Fock orbitals from PySCF 2.15.1. Those are in def2-TZVP. The level with the largest share (69%) of the orbital that ωB97X-D3(BJ)'s ion lacks is moved to ωB97M-V's vertical ionisation energy, as is any that lies above that, and the others keep Hartree–Fock's energies, which are often too deep. The rates depend strongly on those levels, so they're rougher than the peak. It's the total over all the ions that a collision gives, but leaves out excitation followed by autoionisation. Orbitals of like energies are listed together. Atoms beyond Ne have that basis uncontracted, and SBKJC core potentials, after Huo and Kim (Chem. Phys. Lett. 319, 576). Ionisation from those cores is left out.", "on_G₀W₀'s_levels": "The same sum, on ωB97X-D3(BJ)'s orbitals in that basis, with their binding energies from PySCF's G₀W₀ (density-fitted, by analytic continuation), and with no level moved. Each estimates a band of the photoelectron spectrum, without spin–orbit coupling, though beyond about 20 eV a real band often breaks up into satellites. Levels that DFT puts deeper than 40 eV only keep DFT's energies, and are marked so. A level's make-up is Löwdin's, in the free atoms' orbitals. Each spin has levels of its own, which only roughly stand for the ion's multiplets.", "dipole_and_polarisability": "ωB97M-V without its VV10 term, in PySCF, with all electrons in x2c-TZVPPall and diffuse functions. The polarisability is the electronic part alone, from the dipole in small static fields."}, "checks_against_measurements": ["On 1 measured peak cross section of a transition metal's compound, BEB on Hartree–Fock's levels is off by 0.30 Å² (2.0%), but that is too few to judge. BEB on G₀W₀'s levels is off by 9.7%.", "The rates, and the cross sections away from the peak, aren't checked.", "On 23 measured first photoelectron bands of transition metals' compounds (mostly closed shells), G₀W₀ is off by a mean of 0.25 eV (2.6%) and at most 0.7 eV, which passes the limit of 5% that was set beforehand. Their deeper levels aren't checked.", "On 16 measured polarisabilities (of hydrides, halides, three metallocenes and OsO4), ωB97M-V is off by a mean of 0.31 Å³ (3.6%), which passes the limit of 6% that was set beforehand, as do its trends. It had no case like this one, so this counts as unchecked."], "doubts": ["Some of these results are doubtful; see the notes after them."], "vertical_ionisation_energy_eV": {"ωB97M-V": 6.52, "PBE0-D3(BJ)": 6.53, "r²SCAN-D4": 6.48, "B2GP-PLYP-D3(BJ)": 6.45, "CCSD(T)": 6.46}, "Hartree–Fock_orbitals_[binding_eV,kinetic_eV,electrons]": [[7.5, 22.5, 1], [8.5, 42.2, 1, "moved to the ionisation energy"], [9.4, 39.1, 1], [10.2, 42.5, 1], [10.6, 43.7, 2], [12.9, 34.1, 3], [13.0, 33.8, 1], [13.1, 48.0, 2], [13.6, 52.4, 3], [13.7, 28.6, 2], [13.7, 51.8, 1], [14.6, 26.9, 4], [16.2, 27.0, 4], [16.4, 33.4, 2], [18.1, 52.1, 2], [19.5, 41.9, 2], [25.1, 34.7, 4], [25.6, 47.6, 1], [26.6, 47.8, 1], [30.7, 40.2, 1], [31.4, 44.2, 1], [34.6, 74.3, 2], [44.1, 46.3, 2], [45.7, 44.3, 1], [47.5, 44.8, 3], [74.1, 31.0, 1], [76.4, 30.6, 1], [305.3, 435.9, 8], [422.4, 602.0, 2], [558.7, 794.4, 2]], "BEB_cross_section_Å²": {"8 eV": 0.303, "10 eV": 0.96, "12 eV": 1.85, "15 eV": 3.72, "20 eV": 7.9, "30 eV": 13.8, "50 eV": 18.6, "70 eV": 19.7, "100 eV": 19.2, "200 eV": 15.4, "500 eV": 9.07, "1000 eV": 5.51}, "its_peak": {"eV": 74, "Å²": 19.7}, "BEB_rate_coefficient_for_Maxwellian_electrons_m³_per_s": {"kT = 2 eV": {"value": 1.2e-15, "with_the_methods'_highest_and_lowest_ionisation_energies": [1.2e-15, 1.2e-15]}, "kT = 3 eV": {"value": 6.4e-15, "with_the_methods'_highest_and_lowest_ionisation_energies": [6.4e-15, 6.5e-15]}, "kT = 5 eV": {"value": 3.2e-14, "with_the_methods'_highest_and_lowest_ionisation_energies": [3.2e-14, 3.2e-14]}, "kT = 10 eV": {"value": 1.5e-13, "with_the_methods'_highest_and_lowest_ionisation_energies": [1.5e-13, 1.5e-13]}}, "on_G₀W₀'s_levels": {"G₀W₀_levels_[binding_eV,kinetic_eV,electrons,make-up]": [[6.8, 24.6, 1, "50% Nb 5s, 42% Nb 4d"], [6.8, 44.8, 1, "75% Nb 4d"], [9.1, 43.2, 3, "55% N 2p, 23% Nb 4d"], [9.3, 42.5, 1, "45% N 2p, 35% Nb 4d"], [11.6, 53.3, 3, "63% O 2p"], [12.0, 36.4, 4, "56% C 2p, 24% H 1s"], [12.0, 51.2, 1, "68% O 2p"], [12.2, 46.9, 1, "29% O 2p, 26% C 2p"], [12.3, 46.1, 1, "27% C 2p, 27% O 2p"], [13.0, 29.1, 2, "57% C 2p, 42% H 1s"], [13.7, 27.4, 4, "58% C 2p, 35% H 1s"], [15.0, 28.3, 4, "64% C 2p, 24% H 1s"], [15.0, 34.0, 2, "48% C 2p, 21% H 1s"], [16.4, 52.9, 2, "60% O 2p"], [17.4, 42.7, 2, "30% C 2p, 21% H 1s"], [22.1, 35.6, 4, "48% C 2s, 32% H 1s"], [22.3, 48.4, 2, "33% N 2s, 22% C 2p"], [26.3, 42.1, 2, "49% C 2s"], [29.6, 75.2, 2, "74% O 2s"], [39.0, 46.1, 1, "99% Nb 4p"], [40.9, 44.8, 2, "94% Nb 4p", "DFT's"], [41.7, 45.0, 3, "96% Nb 4p", "DFT's"], [66.2, 31.0, 2, "97% Nb 4s", "DFT's"], [279.4, 435.5, 8, "99% C 1s", "DFT's"], [391.2, 601.3, 2, "100% N 1s", "DFT's"], [522.5, 793.8, 2, "100% O 1s", "DFT's"]], "BEB_cross_section_Å²": {"8 eV": 0.382, "10 eV": 1.23, "12 eV": 2.35, "15 eV": 5.07, "20 eV": 10.1, "30 eV": 16.6, "50 eV": 21.7, "70 eV": 22.7, "100 eV": 22.0, "200 eV": 17.3, "500 eV": 10.2, "1000 eV": 6.15}, "its_peak": {"eV": 71, "Å²": 22.7}, "BEB_rate_coefficient_for_Maxwellian_electrons_m³_per_s": {"kT = 2 eV": 1.5e-15, "kT = 3 eV": 8.3e-15, "kT = 5 eV": 4.1e-14, "kT = 10 eV": 1.8e-13}, "agreement": "Its first level, at 6.80 eV, is 4% above ωB97M-V's vertical ionisation energy without its spin–orbit shift. Its peak is 15% above that on Hartree–Fock's levels, and its rate at kT = 3 eV is 30% above theirs."}, "in_ωB97M-V": {"dipole_moment_D": 0.52, "mean_polarisability_Å³": 19.3}, "atoms_in_ωB97X-D3(BJ)_Å": "Nb 0.000 0.000 0.000; C 1.251 -3.869 -0.149; C 0.666 -2.959 0.940; C 1.663 -2.808 2.098; C -0.663 -3.532 1.453; N 0.420 -1.655 0.364; H 2.194 -3.448 -0.533; H 1.454 -4.877 0.250; H 0.547 -3.961 -0.990; H 1.250 -2.144 2.873; H 2.606 -2.370 1.735; H 1.883 -3.786 2.556; H -1.387 -3.613 0.628; H -1.091 -2.873 2.224; H -0.516 -4.533 1.891; O -0.754 1.174 1.317; H -1.040 1.242 2.229", "notes_on_the_results": {"doubts": ["The singlet of Nb(NtBu)(OH) lies too close to its triplet to be sure of its spin."]}, "run_times": ["ωB97X-D3(BJ) relaxations of a neutral species, with its vibrations, and its single points in four functionals and with spin–orbit coupling, and its ions at that structure, its Hartree–Fock orbitals and its dipole in small fields, in PySCF (17 atoms): 1,649 s on 8 vCPUs (AMD EPYC).", "ωB97X-D3(BJ) single points of a neutral and its cation, with the neutral's Hartree–Fock orbitals and G0W0 levels, in PySCF (17 atoms): 178 s on 8 vCPUs (AMD EPYC)."]}